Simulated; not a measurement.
{"formula": "As2S5", "space_group": "Fdd2", "property": "shifts of the vibrations at Γ with pressure", "method": {"name": "harmonic modes at Γ, from force constants by displacements in r²SCAN+rVV10, in cells with 2% less and more volume, with the shape and atoms relaxed", "program": "The DFT code, with our own scripts for the modes and their slopes", "known_error": "In our tests on 14 insulators without moments, half of 62 measured slopes, all under 10 cm⁻¹ per GPa, were met within 0.4, and nine in ten within 1.1."}, "notes": ["A Grüneisen parameter is −d ln ν/d ln V, and a slope is that times the frequency over the bulk modulus, both at zero pressure and 0 K.", "Under 50 cm⁻¹ neither a Grüneisen parameter nor a slope counts as a value, since a small error in the forces can change them much.", "In our tests, two codes' Grüneisen parameters differed by up to 0.15 for lines above 170 cm⁻¹, and mostly by up to 0.4 for those from 90 to 150, and none under 90 was compared. For a line near 90 cm⁻¹ that pressure softens fast, they were −5.9 and −4.4.", "Polar modes are taken at their transverse frequencies.", "Wavevectors q are in the reciprocal axes of the conventional cell.", "The remaining notes are on the crystal's structure and ground state.", "The gap in r²SCAN+rVV10 is typically 20 to 30% too narrow, by our tests."], "caution": "Some of these results are doubtful; see the notes after them.", "structure": {"cell": {"a": 10.82, "b": 22.8, "c": 6.249}, "sites": [["As", "16b", 0.0808, 0.0623, 0], ["S", "8a", 0, 0, 0.2463], ["S", "16b", 0.0248, 0.1501, 0.1467], ["S", "16b", 0.0815, 0.4423, 0.2496]], "relaxed_in": "r²SCAN+rVV10", "starting_structure": "a calculated one from the Open Quantum Materials Database"}, "values": {"highest_mode_slope_cm-1_per_GPa": 2.9, "highest_mode_gruneisen_parameter": 0.05, "least_gruneisen_parameter_of_modes_from_50_cm-1": -0.3, "modes": [{"frequency_cm-1": 34, "symmetry": "B2", "allowed_in": "Raman and infrared", "gruneisen_parameter": null, "slope_cm-1_per_GPa": null, "kinetic_energy_and_motion": "S 59%, As 41%"}, {"frequency_cm-1": 44, "symmetry": "A1", "allowed_in": "Raman and infrared", "gruneisen_parameter": null, "slope_cm-1_per_GPa": null, "kinetic_energy_and_motion": "S 56%, As 44%"}, {"frequency_cm-1": 45, "symmetry": "A2", "allowed_in": "Raman", "gruneisen_parameter": null, "slope_cm-1_per_GPa": null, "kinetic_energy_and_motion": "As 64%, S 36%"}, {"frequency_cm-1": 46, "symmetry": "B1", "allowed_in": "Raman and infrared", "gruneisen_parameter": null, "slope_cm-1_per_GPa": null, "kinetic_energy_and_motion": "S 53%, As 47%"}, {"frequency_cm-1": 60, "symmetry": "B1", "allowed_in": "Raman and infrared", "gruneisen_parameter": 2.4, "slope_cm-1_per_GPa": 15.4, "kinetic_energy_and_motion": "S 98%"}, {"frequency_cm-1": 61, "symmetry": "B2", "allowed_in": "Raman and infrared", "gruneisen_parameter": -0.3, "slope_cm-1_per_GPa": -2.0, "kinetic_energy_and_motion": "S 72%, As 28%"}, {"frequency_cm-1": 90, "symmetry": "A2", "allowed_in": "Raman", "gruneisen_parameter": 0.5, "slope_cm-1_per_GPa": 5.0, "kinetic_energy_and_motion": "S 83%, As 17%"}, {"frequency_cm-1": 94, "symmetry": "B1", "allowed_in": "Raman and infrared", "gruneisen_parameter": 0.8, "slope_cm-1_per_GPa": 7.9, "kinetic_energy_and_motion": "As 58%, S 42%"}, {"frequency_cm-1": 105, "symmetry": "B2", "allowed_in": "Raman and infrared", "gruneisen_parameter": 0.5, "slope_cm-1_per_GPa": 5.2, "kinetic_energy_and_motion": "S 68%, As 32%"}, {"frequency_cm-1": 110, "symmetry": "A2", "allowed_in": "Raman", "gruneisen_parameter": 0.6, "slope_cm-1_per_GPa": 6.4, "kinetic_energy_and_motion": "As 53%, S 47%"}, {"frequency_cm-1": 116, "symmetry": "A1", "allowed_in": "Raman and infrared", "gruneisen_parameter": 1.2, "slope_cm-1_per_GPa": 14.3, "kinetic_energy_and_motion": "S 78%, As 22%"}, {"frequency_cm-1": 136, "symmetry": "B1", "allowed_in": "Raman and infrared", "gruneisen_parameter": 0.3, "slope_cm-1_per_GPa": 4.0, "kinetic_energy_and_motion": "S 65%, As 35%"}, {"frequency_cm-1": 150, "symmetry": "A1", "allowed_in": "Raman and infrared", "gruneisen_parameter": 0.3, "slope_cm-1_per_GPa": 4.9, "kinetic_energy_and_motion": "As 63%, S 37%"}, {"frequency_cm-1": 156, "symmetry": "B2", "allowed_in": "Raman and infrared", "gruneisen_parameter": 0.0, "slope_cm-1_per_GPa": -0.3, "kinetic_energy_and_motion": "S 52%, As 48%"}, {"frequency_cm-1": 158, "symmetry": "A2", "allowed_in": "Raman", "gruneisen_parameter": 0.2, "slope_cm-1_per_GPa": 3.0, "kinetic_energy_and_motion": "S 52%, As 48%"}, {"frequency_cm-1": 166, "symmetry": "B1", "allowed_in": "Raman and infrared", "gruneisen_parameter": 0.1, "slope_cm-1_per_GPa": 2.3, "kinetic_energy_and_motion": "S 93%"}, {"frequency_cm-1": 176, "symmetry": "A1", "allowed_in": "Raman and infrared", "gruneisen_parameter": 0.2, "slope_cm-1_per_GPa": 3.6, "kinetic_energy_and_motion": "S 77%, As 23%"}, {"frequency_cm-1": 193, "symmetry": "B2", "allowed_in": "Raman and infrared", "gruneisen_parameter": 0.79, "slope_cm-1_per_GPa": 16.0, "kinetic_energy_and_motion": "S 93%"}, {"frequency_cm-1": 200, "symmetry": "A2", "allowed_in": "Raman", "gruneisen_parameter": 0.59, "slope_cm-1_per_GPa": 12.4, "kinetic_energy_and_motion": "S 94%"}, {"frequency_cm-1": 206, "symmetry": "B2", "allowed_in": "Raman and infrared", "gruneisen_parameter": 0.11, "slope_cm-1_per_GPa": 2.4, "kinetic_energy_and_motion": "S 74%, As 26%"}, {"frequency_cm-1": 216, "symmetry": "A2", "allowed_in": "Raman", "gruneisen_parameter": 0.3, "slope_cm-1_per_GPa": 6.8, "kinetic_energy_and_motion": "S 66%, As 34%"}, {"frequency_cm-1": 231, "symmetry": "B1", "allowed_in": "Raman and infrared", "gruneisen_parameter": -0.13, "slope_cm-1_per_GPa": -3.2, "kinetic_energy_and_motion": "S 69%, As 31%"}, {"frequency_cm-1": 239, "symmetry": "A1", "allowed_in": "Raman and infrared", "gruneisen_parameter": -0.04, "slope_cm-1_per_GPa": -1.1, "kinetic_energy_and_motion": "S 71%, As 29%"}, {"frequency_cm-1": 275, "symmetry": "B1", "allowed_in": "Raman and infrared", "gruneisen_parameter": 0.11, "slope_cm-1_per_GPa": 3.3, "kinetic_energy_and_motion": "S 83%, As 17%"}, {"frequency_cm-1": 283, "symmetry": "B2", "allowed_in": "Raman and infrared", "gruneisen_parameter": 0.01, "slope_cm-1_per_GPa": 0.2, "kinetic_energy_and_motion": "S 78%, As 22%"}, {"frequency_cm-1": 285, "symmetry": "A1", "allowed_in": "Raman and infrared", "gruneisen_parameter": 0.12, "slope_cm-1_per_GPa": 3.7, "kinetic_energy_and_motion": "S 78%, As 22%"}, {"frequency_cm-1": 297, "symmetry": "A2", "allowed_in": "Raman", "gruneisen_parameter": 0.0, "slope_cm-1_per_GPa": 0.1, "kinetic_energy_and_motion": "S 76%, As 24%"}, {"frequency_cm-1": 334, "symmetry": "B2", "allowed_in": "Raman and infrared", "gruneisen_parameter": 0.06, "slope_cm-1_per_GPa": 2.2, "kinetic_energy_and_motion": "S 81%, As 19%"}, {"frequency_cm-1": 337, "symmetry": "A1", "allowed_in": "Raman and infrared", "gruneisen_parameter": -0.16, "slope_cm-1_per_GPa": -5.5, "kinetic_energy_and_motion": "S 74%, As 26%"}, {"frequency_cm-1": 343, "symmetry": "B1", "allowed_in": "Raman and infrared", "gruneisen_parameter": -0.08, "slope_cm-1_per_GPa": -2.9, "kinetic_energy_and_motion": "S 73%, As 27%"}, {"frequency_cm-1": 348, "symmetry": "B1", "allowed_in": "Raman and infrared", "gruneisen_parameter": 0.08, "slope_cm-1_per_GPa": 2.8, "kinetic_energy_and_motion": "S 73%, As 27%"}, {"frequency_cm-1": 356, "symmetry": "B2", "allowed_in": "Raman and infrared", "gruneisen_parameter": -0.16, "slope_cm-1_per_GPa": -5.9, "kinetic_energy_and_motion": "S 73%, As 27%"}, {"frequency_cm-1": 359, "symmetry": "A2", "allowed_in": "Raman", "gruneisen_parameter": 0.0, "slope_cm-1_per_GPa": -0.1, "kinetic_energy_and_motion": "S 74%, As 26%"}, {"frequency_cm-1": 386, "symmetry": "A2", "allowed_in": "Raman", "gruneisen_parameter": 0.04, "slope_cm-1_per_GPa": 1.7, "kinetic_energy_and_motion": "S 72%, As 28%"}, {"frequency_cm-1": 386, "symmetry": "A1", "allowed_in": "Raman and infrared", "gruneisen_parameter": 0.15, "slope_cm-1_per_GPa": 6.0, "kinetic_energy_and_motion": "S 77%, As 23%"}, {"frequency_cm-1": 496, "symmetry": "B2", "allowed_in": "Raman and infrared", "gruneisen_parameter": 0.06, "slope_cm-1_per_GPa": 3.3, "kinetic_energy_and_motion": "S 100%; stretches S–S"}, {"frequency_cm-1": 498, "symmetry": "A2", "allowed_in": "Raman", "gruneisen_parameter": 0.05, "slope_cm-1_per_GPa": 2.9, "kinetic_energy_and_motion": "S 99%; stretches S–S"}, {"frequency_cm-1": 506, "symmetry": "A1", "allowed_in": "Raman and infrared", "gruneisen_parameter": 0.05, "slope_cm-1_per_GPa": 2.8, "kinetic_energy_and_motion": "S 100%; stretches S–S"}, {"frequency_cm-1": 507, "symmetry": "B1", "allowed_in": "Raman and infrared", "gruneisen_parameter": 0.05, "slope_cm-1_per_GPa": 2.9, "kinetic_energy_and_motion": "S 100%; stretches S–S"}], "bulk_modulus_GPa": 9.5, "percent_change_of_axes_for_1_percent_of_volume": {"a": 0.4, "b": 0.12, "c": 0.49}}, "ground_state": {"method": "r²SCAN+rVV10", "program": "dft", "energy_above_hull_meV_per_atom": 65, "magnetic_order": "none"}, "notes_on_the_results": {"notes": ["Its harmonic spectrum, by frozen waves, leaves it unsettled whether any mode is imaginary. The lowest came out at 11i cm⁻¹ at q = (2/3, 0, 0)."]}, "run_times": {"this_property": ["r²SCAN+rVV10 relaxation in a fixed cell, 8 runs (14 atoms, 96 k-points): from 13 s (4 steps) to 29 s (6 steps) on 16 vCPUs (AMD EPYC), summing to 2.5 min.", "r²SCAN+rVV10 finite-difference Γ-point phonons with their ground state, 3 runs (14 atoms, 48 k-points): 98 s to 2.0 min each on 16 vCPUs (AMD EPYC), summing to 5.5 min.", "Together these used 2.1 vCPU-hours."]}}